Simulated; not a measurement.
{"material": "amorphous SiO₂/largely crystalline HfO₂ with an oxide layer of Ac, at 3.6×10¹⁴ cations/cm²", "family": "thinner and thicker dipole layers between amorphous silica and largely crystalline hafnia", "design": {"dopant": "Ac", "codopant": null, "share": 50, "cations": 4}, "added_cations_1e14_per_cm2": {"Ac": 3.63}, "method": "Learned potentials made this structure. NEP89 quenched the two films, and PET-MAD relaxed them, and then, with every mass set to 25 u, melted the middle of the stack at 5000 K, held it at 3200 K for 4.5 ps, cooled it to 1400 K in 9 ps and then to 100 K, and relaxed it. r²SCAN at 500 eV (PAW, Γ point, dipole correction) then relaxed it for up to 12 steps, towards 0.12 eV/Å. Atoms tagged 0 stayed where the potentials put them, and those tagged 2 moved as one body. The undoped stacks' and crystalline oxides' values were calculated beforehand in the DFT code, with the same PAW files. A threshold shift is the vacuum step of a blank, which is the same stack with a layer of HfO₂, less this stack's. The blank's layer has as many cations as this one. What HSE06 adds to the blank is taken from a blank with eight. No cell was tested for whether bonds still join the silica to the hafnia.", "check_against_measurements": "At this dose the method failed its check. With La, Al and Y, mean shifts from the blank were 0.165 V off, where predicting no shift gives 0.166, though the three came out in the measured order. From the stack with no layer, which wasn't the check's zero, they were 0.05 V off. The measured values were interpolated or scaled from other doses, and the other elements and quantities are unchecked at this one. No measured shift was compared for Ac.", "limits": "There is no silicon channel, gate metal or fixed charge, and the layer was put at the interface by hand. The potentials have no explicit long-range electrostatics. PET-MAD's energies favour large dipoles more than r²SCAN's do, so it probably exaggerates differences between layers. The slab's free faces can set its gap. The melt's height is fixed by an assumed volume for each oxide, which the added thickness mostly repeats.", "note": "This is one small glass. Its step scatters from glass to glass by 0.6 to 1.2 V, depending on the layer, so only the mean of many is a prediction. A state's shares are as the DFT code divides it among the atoms, and another division would give other shares.", "zero_of_the_shifts": "The blank only adds HfO₂ to HfO₂, which should shift nothing, yet its vacuum step lies 0.21 ± 0.05 V from that of the stack with no layer, for an unknown cause. So the zero of these shifts is unsure by about that much, and those from the blank were mostly more negative than the measured ones.", "threshold_shift_of_all_cells_V": {"mean": -0.321, "standard_error": 0.074, "cells": 128, "mean_from_the_stack_with_no_layer": -0.108}, "r2SCAN": {"vacuum_step_hafnia_less_silica_eV": -1.808, "slab_gap_eV": 3.85, "highest_filled_state_shares": {"O": 0.95, "Si": 0.03, "Hf": 0.0, "Ac": 0.01}, "lowest_empty_state_shares": {"O": 0.4, "Si": 0.0, "Hf": 0.6, "Ac": 0.0}, "threshold_shift_V": 0.298, "largest_force_left_eV_per_angstrom": 0.086, "dopants": {"Ac": {"effective_coordination_number": 5.34, "oxygen_bond_angstrom": 2.522, "share_of_its_oxygens_on_Si": 0.47, "share_of_its_oxygens_on_Hf": 0.53}}, "Si_O_Si_bridges": 44, "oxygens_on_one_Si": 8, "O_O_bonds": 0}, "structure_from_the_learned_potentials": {"cell_angstrom": [10.5, 10.5, 28.0], "elements": "O O O O O O Si O Si Si Si O O O O O Si Si Si O O O O O O Si Si Si O O O Si O O O O Si O O O O Si O O O O Si Si O O Si Si O O Si O O O O O Si Si Si Si O O O Si O O O Si O O Hf O O Hf O Hf O O O Hf O Hf O O O O Hf O Hf Hf Hf Hf O O O O O O Hf O O O Hf O Hf O O O O Hf O O Hf Hf O O O Hf O O Hf O Hf O O O Hf Hf O O O Hf Hf O O O O Hf O O O O Ac Ac O Ac Ac O O O", "tags": "1011100110110100010100100110001000010111100100001000111100111110010101012111221222212211122121112112112221111211222212122112211221112212211122211111111111", "positions_angstrom": [[8.053, 2.779, 9.57], [5.072, 6.774, 6.332], [5.625, 5.572, 9.679], [8.644, 4.13, 11.725], [1.937, 8.766, 11.289], [7.881, 7.636, 5.994], [1.552, 8.604, 6.337], [6.672, 7.748, 10.615], [4.036, 5.487, 9.623], [4.148, 9.952, 6.169], [0.642, 9.741, 11.402], [5.241, 7.215, 12.838], [2.979, 3.093, 6.239], [5.882, 1.31, 11.431], [3.766, 5.393, 8.061], [9.77, 1.144, 8.426], [4.413, 2.364, 6.47], [6.544, 7.926, 12.169], [8.202, 1.289, 8.83], [3.335, 4.266, 10.42], [1.189, 4.68, 7.821], [5.832, 3.13, 6.162], [0.882, 0.577, 12.259], [2.469, 7.542, 7.201], [9.342, 5.638, 5.273], [2.125, 7.236, 10.874], [4.325, 0.928, 11.628], [9.357, 4.074, 5.72], [6.7, 7.83, 8.186], [0.802, 9.751, 7.2], [3.551, 6.935, 10.181], [0.252, 5.694, 8.682], [4.373, 0.968, 5.622], [9.897, 6.681, 7.681], [2.63, 5.498, 5.738], [8.003, 5.688, 9.535], [3.447, 0.871, 8.623], [9.928, 8.816, 12.051], [0.375, 9.968, 9.826], [3.606, 2.276, 12.221], [1.008, 6.629, 9.848], [7.42, 2.819, 6.442], [1.883, 1.278, 8.44], [1.613, 3.809, 12.528], [0.444, 3.66, 5.632], [4.423, 2.023, 8.059], [1.805, 4.212, 6.364], [0.62, 0.262, 8.44], [6.72, 9.536, 12.372], [3.784, 10.035, 7.762], [9.432, 7.019, 6.141], [6.34, 7.835, 6.608], [4.076, 10.349, 12.767], [10.095, 4.512, 9.575], [6.762, 6.694, 9.412], [2.424, 6.64, 12.417], [8.34, 2.939, 5.034], [7.462, 1.465, 7.375], [3.444, 6.558, 14.679], [3.711, 0.575, 10.176], [3.109, 3.805, 11.987], [8.596, 4.246, 10.13], [3.896, 6.31, 13.167], [3.541, 6.37, 6.787], [8.438, 3.956, 7.118], [7.753, 0.224, 9.994], [2.795, 9.296, 5.464], [7.225, 0.434, 11.55], [5.598, 9.187, 6.044], [10.221, 6.856, 13.949], [0.24, 7.899, 5.598], [9.31, 8.066, 13.344], [7.794, 3.161, 20.948], [0.811, 2.191, 18.328], [2.464, 6.628, 18.76], [1.282, 7.224, 16.739], [7.793, 10.162, 20.948], [3.955, 1.407, 21.445], [4.175, 4.769, 12.794], [1.29, 6.656, 22.54], [7.837, 1.409, 22.905], [10.322, 6.658, 21.146], [10.321, 3.158, 21.148], [7.852, 3.274, 18.664], [2.584, 4.907, 22.916], [1.29, 3.156, 22.541], [6.176, 0.063, 17.718], [0.266, 1.707, 15.153], [6.594, 8.21, 18.74], [7.837, 4.908, 22.903], [6.544, 3.155, 22.535], [1.681, 9.082, 14.548], [9.207, 4.907, 21.433], [2.261, 3.368, 18.87], [4.932, 4.721, 17.361], [7.756, 10.065, 18.827], [0.144, 1.406, 22.961], [1.304, 5.069, 18.638], [6.097, 8.358, 15.814], [5.398, 1.406, 22.966], [5.66, 4.884, 15.602], [8.639, 2.78, 16.934], [1.29, 10.155, 22.541], [0.143, 4.908, 22.962], [2.544, 6.66, 20.959], [6.781, 5.327, 17.998], [10.133, 1.405, 16.973], [8.941, 4.883, 19.332], [4.676, 1.454, 17.394], [10.32, 10.156, 21.149], [3.475, 1.347, 19.21], [8.618, 1.404, 19.246], [5.068, 10.156, 21.153], [6.544, 6.655, 22.534], [2.585, 1.41, 22.917], [5.397, 8.405, 22.966], [5.034, 8.513, 17.515], [9.207, 1.407, 21.433], [3.647, 10.041, 17.231], [2.542, 3.161, 20.958], [7.795, 6.66, 20.948], [7.99, 6.639, 18.844], [1.212, 8.283, 19.066], [2.585, 8.409, 22.914], [3.957, 8.406, 21.443], [9.098, 8.481, 19.276], [1.565, 7.244, 14.762], [5.397, 4.906, 22.966], [7.836, 8.408, 22.902], [8.898, 10.137, 17.135], [2.392, 10.032, 18.846], [10.376, 8.48, 17.548], [0.143, 8.405, 22.963], [5.068, 3.156, 21.153], [8.913, 7.054, 17.106], [6.544, 10.155, 22.535], [9.208, 8.406, 21.432], [4.111, 6.678, 17.432], [5.934, 2.904, 18.12], [4.898, 1.214, 15.47], [5.069, 6.655, 21.151], [3.955, 4.906, 21.444], [2.542, 10.162, 20.959], [3.801, 4.921, 19.309], [3.472, 3.201, 17.203], [3.749, 8.492, 19.29], [7.025, 10.477, 14.948], [2.582, 0.679, 14.352], [8.812, 8.98, 14.561], [10.074, 2.649, 12.869], [7.372, 6.343, 15.313], [8.195, 1.043, 12.67], [7.856, 7.275, 12.926], [0.94, 10.226, 17.413]]}, "structure_after_r2SCAN": {"cell_angstrom": [10.5, 10.5, 28.0], "elements": "O O O O O O Si O Si Si Si O O O O O Si Si Si O O O O O O Si Si Si O O O Si O O O O Si O O O O Si O O O O Si Si O O Si Si O O Si O O O O O Si Si Si Si O O O Si O O O Si O O Hf O O Hf O Hf O O O Hf O Hf O O O O Hf O Hf Hf Hf Hf O O O O O O Hf O O O Hf O Hf O O O O Hf O O Hf Hf O O O Hf O O Hf O Hf O O O Hf Hf O O O Hf Hf O O O O Hf O O O O Ac Ac O Ac Ac O O O", "tags": "1011100110110100010100100110001000010111100100001000111100111110010101012111221222212211122121112112112221111211222212122112211221112212211122211111111111", "positions_angstrom": [[8.065, 2.768, 9.572], [5.072, 6.774, 6.332], [5.598, 5.592, 9.727], [8.48, 4.264, 11.661], [1.919, 8.788, 11.285], [7.881, 7.636, 5.994], [1.552, 8.604, 6.337], [6.703, 7.738, 10.594], [4.011, 5.542, 9.622], [4.148, 9.952, 6.169], [0.66, 9.802, 11.377], [5.255, 7.279, 12.843], [2.979, 3.093, 6.239], [5.865, 1.369, 11.312], [3.766, 5.393, 8.061], [9.77, 1.144, 8.426], [4.413, 2.364, 6.47], [6.531, 7.996, 12.127], [8.202, 1.289, 8.83], [3.261, 4.358, 10.414], [1.189, 4.68, 7.821], [5.832, 3.13, 6.162], [0.918, 0.67, 12.168], [2.469, 7.542, 7.201], [9.342, 5.638, 5.273], [2.131, 7.272, 10.847], [4.32, 0.977, 11.6], [9.357, 4.074, 5.72], [6.7, 7.83, 8.186], [0.802, 9.751, 7.2], [3.545, 7.023, 10.109], [0.252, 5.694, 8.682], [4.373, 0.968, 5.622], [9.897, 6.681, 7.681], [2.63, 5.498, 5.738], [7.958, 5.666, 9.363], [3.447, 0.871, 8.623], [9.892, 8.965, 12.009], [0.376, 9.953, 9.798], [3.61, 2.342, 12.129], [1.01, 6.633, 9.841], [7.42, 2.819, 6.442], [1.883, 1.278, 8.44], [1.677, 3.901, 12.616], [0.444, 3.66, 5.632], [4.423, 2.023, 8.059], [1.805, 4.212, 6.364], [0.62, 0.262, 8.44], [6.673, 9.607, 12.28], [3.784, 10.035, 7.762], [9.432, 7.019, 6.141], [6.34, 7.835, 6.608], [4.118, 10.454, 12.794], [10.071, 4.531, 9.591], [6.74, 6.692, 9.391], [2.468, 6.673, 12.378], [8.34, 2.939, 5.034], [7.462, 1.465, 7.375], [3.387, 6.552, 14.654], [3.689, 0.548, 10.172], [3.13, 3.876, 11.982], [8.534, 4.286, 10.07], [3.929, 6.334, 13.165], [3.541, 6.37, 6.787], [8.438, 3.956, 7.118], [7.738, 0.197, 9.94], [2.795, 9.296, 5.464], [7.195, 0.485, 11.465], [5.598, 9.187, 6.044], [10.202, 6.958, 13.839], [0.24, 7.899, 5.598], [9.315, 8.22, 13.309], [7.632, 3.651, 20.688], [0.943, 2.23, 18.238], [2.272, 7.09, 18.487], [1.168, 7.522, 16.585], [7.631, 10.652, 20.689], [3.793, 1.898, 21.186], [4.249, 4.82, 12.735], [1.128, 7.146, 22.281], [7.675, 1.9, 22.646], [10.16, 7.148, 20.887], [10.159, 3.648, 20.889], [7.738, 3.774, 18.433], [2.422, 5.397, 22.657], [1.128, 3.646, 22.281], [6.03, 0.483, 17.512], [0.156, 2.081, 15.017], [6.44, 8.7, 18.583], [7.675, 5.399, 22.644], [6.382, 3.646, 22.275], [1.675, 9.145, 14.308], [9.045, 5.398, 21.173], [2.183, 3.776, 18.621], [4.777, 5.185, 17.087], [7.625, 10.528, 18.587], [-0.018, 1.897, 22.701], [1.178, 5.43, 18.389], [5.988, 8.652, 15.702], [5.235, 1.896, 22.707], [5.584, 5.158, 15.375], [8.722, 3.376, 16.8], [1.128, 10.646, 22.281], [-0.019, 5.398, 22.703], [2.381, 7.15, 20.7], [6.619, 5.826, 17.748], [10.045, 1.811, 16.82], [8.784, 5.388, 19.105], [4.613, 1.924, 17.133], [10.158, 10.647, 20.89], [3.477, 1.815, 19.002], [8.516, 1.882, 18.997], [4.906, 10.647, 20.894], [6.382, 7.146, 22.274], [2.422, 1.9, 22.658], [5.235, 8.896, 22.706], [4.889, 8.986, 17.332], [9.045, 1.897, 21.174], [3.485, 10.541, 16.951], [2.38, 3.652, 20.698], [7.632, 7.151, 20.688], [7.816, 7.136, 18.609], [1.058, 8.8, 18.767], [2.423, 8.899, 22.655], [3.794, 8.897, 21.184], [8.968, 8.97, 19.007], [1.541, 7.335, 14.616], [5.235, 5.397, 22.706], [7.674, 8.898, 22.643], [8.748, 10.638, 16.89], [2.182, 10.616, 18.527], [10.246, 8.89, 17.218], [-0.019, 8.896, 22.703], [4.906, 3.647, 20.894], [8.823, 7.426, 16.93], [6.382, 10.646, 22.276], [9.046, 8.897, 21.173], [3.954, 7.143, 17.256], [5.857, 3.384, 17.836], [4.883, 1.613, 15.251], [4.906, 7.146, 20.892], [3.793, 5.396, 21.185], [2.38, 10.653, 20.699], [3.649, 5.348, 19.07], [3.351, 3.638, 16.946], [3.564, 9.02, 19.043], [6.918, 10.712, 14.752], [2.499, 0.838, 14.305], [8.854, 9.102, 14.566], [10.072, 2.773, 12.641], [7.391, 6.524, 15.178], [8.163, 1.112, 12.572], [7.873, 7.429, 12.876], [0.831, 10.578, 16.94]]}, "run_times": ["melt and quench of 2 cells with the learned potential PET-MAD, 64 runs (154 atoms): 1,925 to 4,629 s each on 4 vCPUs (AMD EPYC, Intel Xeon).", "r²SCAN relaxation, 128 runs (154 atoms): 229 to 1,231 s each on 16 vCPUs (AMD EPYC, Intel Xeon).", "HSE06 single point, 4 runs (154 atoms): 626 to 1,275 s each on 16 vCPUs (AMD EPYC)."]}